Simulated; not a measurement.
{"formula": "CuNiF5", "space_group": "Immm", "property": "electric field gradients and quadrupole couplings", "method": {"name": "r²SCAN+U (U = 3 eV on Cu and 2.4 eV on Ni)", "program": "our DFT code", "known_error": "In our tests on 74 crystals, none a known magnet or with a U, 83 quadrupole couplings lay typically 10% from the measured ones, but small ones can be far off, and in four salts with nearly degenerate d orbitals Fe's Mössbauer splittings were mostly 1.6 to 3 times too large."}, "notes": ["The gradients are for atoms at rest. Vzz is the tensor's principal value of largest size. A coupling is the size of eQVzz/h, for the isotope's tabulated quadrupole moment Q (Stone, IAEA, INDC(NDS)-0833, 2021). A site's number counts its element's sites in the structure's order.", "The gradient at Ni is less sure than the known error says. In our repeats of gradients over 0.3 × 10²¹ V/m² that passed our other checks, our DFT code's and VASP's sizes differed by over a quarter at 17 of 48 sites of Ni and 12 of 44 of Ir, against 4% of all others.", "The gradients are those of the magnetic state, whose order, uneven filling of the orbitals or slight distortion can give a site a gradient or an asymmetry that the structure's symmetry forbids. Where it makes a site's atoms differ, the largest is given. An NQR line leaves out the hyperfine field of that order, which would split it.", "The remaining notes are on the crystal's structure and ground state.", "In our tests on five chlorides and bromides, the gap in r²SCAN with a U was up to 1.5 eV too narrow. We have tested no fluoride, whose gap may be several eV too narrow.", "r²SCAN+U can choose the wrong magnetic order, or give one to a crystal that really has none.", "Where Cu is beyond divalent, the gap and the moments can be false: r²SCAN with a U gave both to LaCuO₃, whose films are paramagnetic metals (Wang et al., arXiv:2504.07369, 2025)."], "caution": "The crystal's structure or ground state is in some doubt; see the notes after the results.", "structure": {"cell": {"a": 3.608, "b": 6.169, "c": 7.53}, "sites": [["Cu", "2a", 0, 0, 0], ["Ni", "2c", 0.5, 0.5, 0], ["F", "2b", 0, 0.5, 0.5], ["F", "4g", 0, 0.3079, 0], ["F", "4i", 0, 0, 0.2493]], "relaxed_in": "r²SCAN+U (U = 3 eV on Cu and 2.4 eV on Ni)", "starting_structure": "a calculated one from the Alexandria database"}, "values": {"sites": {"Cu": {"Vzz_1e21_V_per_m2": -2.58, "asymmetry": 0.31, "Vzz_axis": "along c (towards a neighbouring F)", "isotope": "63Cu", "quadrupole_coupling_size_MHz": 13.7, "highest_NQR_line_MHz": 6.97}, "Ni": {"Vzz_1e21_V_per_m2": -9.23, "asymmetry": 0.15, "isotope": "61Ni", "quadrupole_coupling_size_MHz": 36.1, "highest_NQR_line_MHz": 18.1}, "F1": {"Vzz_1e21_V_per_m2": 21.6, "asymmetry": 0.14}, "F2": {"Vzz_1e21_V_per_m2": -12.8, "asymmetry": 0.66}, "F3": {"Vzz_1e21_V_per_m2": 20.4, "asymmetry": 0.04}}}, "ground_state": {"method": "r²SCAN+U", "program": "our DFT code", "energy_above_hull_meV_per_atom": 76, "magnetic_order": "antiferromagnetic"}, "notes_on_the_results": {"notes": ["By Löwdin's projections, Cu's d orbitals hold 8.75 electrons, and dxy + dx²−y² − (dxz + dyz)/2 − dz² is −0.06, with z along the axis of Vzz. These counts move charge from anions to cations, so they compare only between sites with like neighbours, and to about 0.03 electron. A positive imbalance makes Vzz more positive, but uneven p orbitals, which aren't counted, often outweigh it.", "The remaining notes are on the crystal's structure and ground state.", "In its magnetic order, a distortion strains the crystal by up to 0.3% and shifts atoms by up to 0.02 Å, which is averaged out in the structure that is given."]}, "run_times": {"this_property": ["Our DFT code, r²SCAN+U single point with electric field gradients (14 atoms, 243 k-points, spin-polarised): 21 s on 16 vCPUs (Intel Xeon).", "Our DFT code, r²SCAN+U single point (14 atoms, 243 k-points, spin-polarised): 26 s on 16 vCPUs (Intel Xeon).", "Together these used 13 vCPU-minutes."]}}